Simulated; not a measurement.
{"formula": "Ce2CuScS5", "space_group": "Cmc2_1", "property": "band gap", "method": {"name": "HSE06, without phonons or spin–orbit coupling", "program": "dft", "known_error": "We have no test on such magnets, and in our tests on 44 magnetic insulators of 3d metals HSE06 missed the measured gap by 0.7 eV on average."}, "notes": ["The least direct gap is taken within one spin.", "Coordinates of k are in the reciprocal axes of the conventional cell.", "The remaining notes are on the crystal's structure and ground state.", "r²SCAN leaves the 4f electron of trivalent Ce at the Fermi level, which can make an insulator a metal. A partly filled 4f shell has several states in r²SCAN, and a calculation can end in one that is up to 0.1 eV per atom above the lowest.", "r²SCAN can choose the wrong magnetic order, or give one to a crystal that really has none."], "caution": "The crystal's structure or ground state is in some doubt; see the notes after the results.", "structure": {"cell": {"a": 3.883, "b": 16.552, "c": 11.576}, "sites": [["Ce", "4a", 0, 0.111, 0], ["Ce", "4a", 0, 0.1261, 0.3761], ["Cu", "4a", 0, 0.4387, 0.2382], ["Sc", "4a", 0, 0.1934, 0.6757], ["S", "4a", 0, 0.0464, 0.6351], ["S", "4a", 0, 0.2897, 0.0236], ["S", "4a", 0, 0.3089, 0.3284], ["S", "4a", 0, 0.3517, 0.684], ["S", "4a", 0, 0.4977, 0.911]], "relaxed_in": "r²SCAN", "starting_structure": "a calculated one from the Alexandria database"}, "values": {"band_gap_eV": 0.84, "gap_type": "indirect", "valence_top_at": "Γ", "conduction_bottom_at": "zone-boundary point k = (0, 1, 0)", "least_direct_gap_eV": 0.99, "least_direct_gap_at": "zone-boundary point k = (0, 1, 0)"}, "ground_state": {"method": "r²SCAN", "program": "dft", "energy_above_hull_meV_per_atom": 4, "band_gap_eV": 0.26, "magnetic_order": "ferrimagnetic", "kind_of_order_is_decided_in_this_method": false}, "notes_on_the_results": {"notes": ["Both edges belong to the majority spin.", "The remaining notes are on the crystal's structure and ground state.", "The magnetic order is undecided, since the lowest states are too close to rank with confidence.", "A distortion to a lower symmetry shifts atoms by up to 0.01 Å, which is averaged out in the structure that is given."]}, "run_times": {"this_property": ["HSE06 single point with band energies, with its SCF unconverged, 2 runs (18 atoms, 20 k-points, bands at 6 k-points, spin-polarised): 2.5 to 3.8 min each on 16 vCPUs (Intel Xeon).", "PBEsol+U single point, with its SCF unconverged, 2 runs (18 atoms, 8 k-points, spin-polarised): 11 to 24 min each on 4 vCPUs (Intel Xeon).", "PBEsol+U single point (18 atoms, 8 k-points, spin-polarised): 6.5 min on 16 vCPUs (Intel Xeon).", "PBEsol+U single point (18 atoms, 8 k-points, spin-polarised): 77 s on 4 vCPUs (Intel Xeon).", "PBEsol+U search for the lowest filling of the orbitals (18 atoms, 8 k-points, spin-polarised, light settings): 4.3 min on 4 vCPUs (Intel Xeon).", "HSE06 single point with band energies, 2 runs (18 atoms, 20 k-points, spin-polarised): 22 min (bands at 7 k-points) and 26 min (bands at 6 k-points) on 16 vCPUs (Intel Xeon).", "Together these used 19 vCPU-hours."]}}